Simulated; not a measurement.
{"title": "Later ligand exchange, on amorphous SiO₂ with 4.1 OH per nm²: first TiBr₄ binds at O–H and loses Br as HBr; and in this step the grafted group loses Br as HBr to another O–H", "sort": "later ligand exchange", "process": "Steps of this sort occur in a precursor's half-cycle of atomic layer deposition. These molecules and this surface are one of many combinations that were calculated for comparison, and need not be a working process.", "equation": "O–H* + O–TiBr₃* → (O)₂TiBr₂* + HBr", "notation": "A star marks what is bound to the surface. The atoms before a grafted atom count the surface's hydrogens that its ligands have taken, and it may be bonded to more.", "surface": "amorphous SiO₂ with 4.1 OH per nm², carrying the product of O–H* + TiBr₄ → O–TiBr₃* + HBr. Its Ti atom is bonded to one O and one OH of the face's own", "molecules": ["TiBr₄, titanium tetrabromide", "HBr, hydrogen bromide"], "series": [{"series": "on several surfaces: first TiBr₄ binds at X–H and loses Br as HBr; and in this step the grafted group loses Br as HBr to another X–H", "what_changes": "the surface", "here": "amorphous SiO₂ with 4.1 OH per nm²"}, {"series": "on amorphous SiO₂ with 4.1 OH per nm²: first MBr₄ binds at O–H and loses Br as HBr; and in this step the grafted group loses Br as HBr to another O–H", "what_changes": "the central atom M", "here": "Ti"}, {"series": "on amorphous SiO₂ with 4.1 OH per nm²: first TiL₄ binds at O–H and loses L as HL; and in this step the grafted group loses L as HL to another O–H", "what_changes": "the ligand L", "here": "Br"}], "method": {"slab": "The slab was cut from a glass that the learned potential PET-MAD-S 1.6 quenched from the melt, and that r²SCAN+rVV10 relaxed to zero stress. Its lower part is held, and the cut bonds there are capped with H or OH. That potential chose which silanols to condense, and annealed the top, and r²SCAN+rVV10 then chose among several forms. This is one patch of 1.5 nm² of one glass, whose sites differ from each other and from other patches'. It has strained small rings, and hollows about 5 Å deep. The first exchange was kept to silanols with another Si's within 3.2 Å, so that a second is in reach. For this record DFT relaxed all but the 34 held atoms of the slab's 104 (TiSi₂₉H₁₁O₆₀Br₃), in a periodic cell of 12.05 by 12.04 Å at 91° (1.45 nm²) that is 25 Å high.", "dft": "Plane-wave PAW DFT in our DFT code, with a cutoff of 540 eV (around which the plane waves fade out), the Γ point alone, Gaussian smearing of 0.01 eV and a dipole correction. Each gas is one molecule in a box, at the same cutoff. Structures were converged on r²SCAN+rVV10's own forces, to 0.03 eV/Å unless a doubt says otherwise, by our optimiser, in which a learned potential only chooses the next point. Each energy is then a single point with a search for lower electronic states, magnetic ones included. The values in HSE06-D3(BJ), rev-vdW-DF2, RPBE and ωB97M-V are such single points on r²SCAN+rVV10's structures, and not those methods' own minima or saddles. RPBE has no dispersion term, so can put a state that dispersion binds, as it does a large adsorbed molecule, far too high.", "search": "Paths were searched with the potential PET-MAD (PET-MAD-S 1.6, learned from r²SCAN without spin), with D3(BJ) added. From 6 choices of reacting atoms it relaxed 244 poses with the bonds half made, tried to climb from 33 of them to saddles, and drove the bonds from 20 other starts, and found 33 paths, repeats included. The choices were of these sorts: at an OH bonded to one Si and one Ti, with that group's own hydrogen; at an OH bonded to one Si, with that group's own hydrogen. A second learned potential made 156 further searches for saddles. 5 of the lowest paths were then tried in DFT. The record gives one that runs downhill from the gas if there is one, and otherwise the lowest, preferring those without side reactions. Each saddle has a negative curvature in DFT, and was followed down on both sides. A lower path, or another reaction altogether, may exist.", "clusters": "A value “on a cluster” is the slab's in ωB97M-V, plus the named method's less ωB97M-V's on H5Br3O2SiTi, which is cut from each structure around the reacting atoms, with H on its 4 cut bonds. A gas is its own cluster. Those runs are our DFT code's, all-electron and scalar-relativistic, with the functionals in x2c-TZVPPall with added diffuse functions, and with no counterpoise correction. CCSD(T) is on restricted Hartree–Fock orbitals, with a frozen core and frozen natural orbitals, in x2c-TZVPPall, and MP2 adds the step to x2c-QZVPPall with diffuse functions, without extrapolating. Whatever the cluster leaves out, such as most of a molecule's binding by dispersion, stays the hybrid's. As a test of the cut, the change from r²SCAN+rVV10 to ωB97M-V in the barrier differs by 0.02 eV between cluster and slab, or 4% of that value.", "zero_point_terms": "They are harmonic, from the vibrations of 8 atoms at and around the reacting bonds, with all the others held. Each is for r²SCAN+rVV10's own states, and needn't suit a method whose value is between others.", "warnings": "The optimiser's points go through the program's interface for dynamics, which can warn of a trajectory's energy whenever the search jumps to an unrelated structure. A real change of electronic state at a given structure shows against its single point, and is then listed as a doubt."}, "known_errors": ["This sort of step missed our check against measurements. Against 4 measured apparent activation energies, of silanes with silica's OH and of water with Al–CH₃, with zero-point terms added, r²SCAN+rVV10 was off by 0.27 eV on average (31% of their mean size), and too low in 2. On the same structures the error was 0.26 eV (30%) in HSE06-D3(BJ), 0.28 eV (33%) in rev-vdW-DF2, 0.48 eV (56%) in RPBE. Of 5 differences over 0.3 eV between those cases, r²SCAN+rVV10 had the right sign in 3, and was off by 0.45 eV (55%) on average. One reference was measured in supercritical CO₂, and one is our slope through two measured rates. No barrier of a metal precursor, or on a nitride, was checked. As a rough test of energies, one molecule's ligand exchanges in r²SCAN+rVV10 released this share of a whole cycle's measured heat, which includes the film's condensation: 72% for Al₂O₃.", "In 97 random steps of this kind, searched with one potential, a second search with twice the tries found a path more than 0.1 eV lower, or one with no barrier, in 16, where barriers averaged 0.9 eV. Three slower ones hadn't ended, and neither search can find a mechanism that wasn't among its routes.", "On our structures, mostly of non-metals, VASP's single points repeated 133 of r²SCAN+rVV10's barriers to 0.008 eV on average (1% of their mean size), and 159 reaction energies to 0.012 eV (1%). A finer k-mesh moved such values by under 0.01 eV on average (under 1%), and by 0.17 eV at most.", "Energies are electronic ones, extrapolated to no smearing, with no zero-point, thermal or entropy terms and no spin–orbit coupling. They hold for this slab and coverage, and the slab's size wasn't varied for this case."], "reacting_bonds": {"site_and_mechanism": "at an OH bonded to one Si and one Ti, with that group's own hydrogen", "bonds_to_form": ["H97–Br103"], "bonds_to_break": ["O98–H97"], "bonds_free_to_break_or_stay": ["Ti101–Br103"]}, "outcome": "One saddle was found on the path.", "values": [{"quantity": "barrier", "definition": "The energy of the saddle less that of the surface before the step.", "eV": {"r²SCAN+rVV10": 0.59, "CCSD(T) on a cluster": 0.71, "HSE06-D3(BJ)": 0.64, "rev-vdW-DF2": 0.58, "RPBE": 0.5, "ωB97M-V": 0.73}, "agreement": "The slab's 4 methods with dispersion span 0.15 eV, or 25% of r²SCAN+rVV10's value.", "zero_point_term_to_add_eV": {"r²SCAN+rVV10": -0.06}}, {"quantity": "reverse barrier", "definition": "The energy of the saddle less that of the path's end.", "eV": {"r²SCAN+rVV10": 0.38, "CCSD(T) on a cluster": 0.53, "HSE06-D3(BJ)": 0.44, "rev-vdW-DF2": 0.46, "RPBE": 0.51, "ωB97M-V": 0.51}, "agreement": "The slab's 4 methods with dispersion span 0.13 eV, or 34% of r²SCAN+rVV10's value.", "zero_point_term_to_add_eV": {"r²SCAN+rVV10": 0.04}}, {"quantity": "reaction energy", "definition": "The energy of the products apart less that of the surface before the step. It's negative where the step releases energy. The surface after was relaxed from this path's end, and may not be in its lowest form.", "eV": {"r²SCAN+rVV10": 0.57, "CCSD(T) on a cluster": 0.49, "HSE06-D3(BJ)": 0.59, "rev-vdW-DF2": 0.44, "RPBE": -0.06, "ωB97M-V": 0.49}, "agreement": "The slab's 4 methods with dispersion agree on the sign, and span 0.15 eV, or 26% of r²SCAN+rVV10's value. RPBE, without dispersion, has the opposite sign to r²SCAN+rVV10.", "zero_point_term_to_add_eV": {"r²SCAN+rVV10": -0.14}}, {"quantity": "reaction energy before anything leaves", "definition": "The energy of the path's end less that of the surface before the step.", "eV": {"r²SCAN+rVV10": 0.22, "CCSD(T) on a cluster": 0.18, "HSE06-D3(BJ)": 0.21, "rev-vdW-DF2": 0.13, "RPBE": -0.01, "ωB97M-V": 0.21}, "agreement": "The slab's 4 methods with dispersion agree on the sign, and span 0.09 eV, or 41% of r²SCAN+rVV10's value.", "zero_point_term_to_add_eV": {"r²SCAN+rVV10": -0.1}}, {"quantity": "desorption energy of what leaves", "definition": "The energy of the products apart less that of the path's end. It includes the surface's relaxation afterwards, and no barrier to it was searched for.", "eV": {"r²SCAN+rVV10": 0.35, "CCSD(T) on a cluster": 0.31, "HSE06-D3(BJ)": 0.38, "rev-vdW-DF2": 0.32, "RPBE": -0.05, "ωB97M-V": 0.28}, "agreement": "The slab's 4 methods with dispersion agree on the sign, and span 0.10 eV, or 29% of r²SCAN+rVV10's value. RPBE, without dispersion, has the opposite sign to r²SCAN+rVV10.", "zero_point_term_to_add_eV": {"r²SCAN+rVV10": -0.05}}], "rate_constants": {"about": "log₁₀ of rates in s⁻¹ over one saddle at one site, by harmonic transition-state theory. Each takes its method's energies, and r²SCAN+rVV10's quantum vibrations of the atoms that the zero-point terms cover, with those under 50 cm⁻¹ raised to that. The spread is that of the methods with dispersion. It isn't the whole error, since tunnelling, other paths, anharmonic motion and the other atoms' entropy are left out. None is given where a barrier is too low for the theory, or from a molecule that the method binds by under 3kT. They haven't been checked against measurements, and aren't rates of growth or etching.", "tables": [{"of": "From the surface before the step over the saddle.", "rates": [{"celsius": 100, "log10_per_second": {"r²SCAN+rVV10": 5.0, "CCSD(T) on a cluster": 3.4, "HSE06-D3(BJ)": 4.3, "rev-vdW-DF2": 5.1, "RPBE": 6.2, "ωB97M-V": 3.2}, "spread_in_decades": 1.9}, {"celsius": 200, "log10_per_second": {"r²SCAN+rVV10": 6.5, "CCSD(T) on a cluster": 5.2, "HSE06-D3(BJ)": 5.9, "rev-vdW-DF2": 6.6, "RPBE": 7.4, "ωB97M-V": 5.1}, "spread_in_decades": 1.5}, {"celsius": 300, "log10_per_second": {"r²SCAN+rVV10": 7.4, "CCSD(T) on a cluster": 6.4, "HSE06-D3(BJ)": 7.0, "rev-vdW-DF2": 7.5, "RPBE": 8.2, "ωB97M-V": 6.3}, "spread_in_decades": 1.2}, {"celsius": 400, "log10_per_second": {"r²SCAN+rVV10": 8.1, "CCSD(T) on a cluster": 7.2, "HSE06-D3(BJ)": 7.7, "rev-vdW-DF2": 8.2, "RPBE": 8.8, "ωB97M-V": 7.1}, "spread_in_decades": 1.1}]}, {"of": "Backwards from the path's end over the saddle. The molecule can desorb instead, so this doesn't rank gases by how readily they react.", "rates": [{"celsius": 100, "log10_per_second": {"r²SCAN+rVV10": 6.2, "CCSD(T) on a cluster": 4.1, "HSE06-D3(BJ)": 5.4, "rev-vdW-DF2": 5.1, "RPBE": null, "ωB97M-V": 4.4}, "spread_in_decades": 2.1}, {"celsius": 200, "log10_per_second": {"r²SCAN+rVV10": 7.3, "CCSD(T) on a cluster": 5.7, "HSE06-D3(BJ)": 6.7, "rev-vdW-DF2": 6.5, "RPBE": null, "ωB97M-V": 5.9}, "spread_in_decades": 1.6}, {"celsius": 300, "log10_per_second": {"r²SCAN+rVV10": 8.1, "CCSD(T) on a cluster": 6.7, "HSE06-D3(BJ)": 7.5, "rev-vdW-DF2": 7.4, "RPBE": null, "ωB97M-V": 6.9}, "spread_in_decades": 1.4}, {"celsius": 400, "log10_per_second": {"r²SCAN+rVV10": 8.6, "CCSD(T) on a cluster": 7.4, "HSE06-D3(BJ)": 8.1, "rev-vdW-DF2": 8.0, "RPBE": null, "ωB97M-V": 7.6}, "spread_in_decades": 1.2}]}]}, "notes": ["A separate search over sites and conformers found no product of this equation alone that lies more than 0.05 eV below this path's."], "states": {"about": "All of these are r²SCAN+rVV10's, unless a key names another method. An atom's number is its place in the cell, and a bonded neighbour is any atom within about 1.3 times the sum of the covalent radii, which at a saddle can be a mere contact. Energies count from the surface before the step, with any arriving gas far away. An imaginary wavenumber is from DFT's curvature along a direction that the optimiser's model gave, so its size is a lower limit. Stiff vibrations are the harmonic ones above 1300 cm⁻¹, of the atoms around the reacting bonds alone. A slab's gap and edges are those of the whole thin slab at its k-points, surface states and underside included, so they aren't the material's own. Where a molecule has no bound empty level, its LUMO is a state of its box. The dipole is the whole cell's, and is positive where its positive end is on top.", "in_order": [{"state": "the surface before the step", "is": "a minimum", "energy_eV": 0.0, "lengths_Å": {"H97–Br103": 5.16, "O98–H97": 0.96, "Ti101–Br103": 2.37}, "stiff_vibrations_per_cm": [3785], "bonded_neighbours_Å": {"H97": "O98 0.96", "O98": "H97 0.96, Si74 1.64, Ti101 2.45", "Ti101": "O96 1.76, O98 2.45, Br103 2.37, Br102 2.37, Br104 2.38", "Br103": "Ti101 2.37"}, "bader_charges_e": {"H97": 0.63, "O98": -1.45, "Ti101": 2.05, "Br103": -0.5}, "gap_eV": {"r²SCAN+rVV10": 3.0, "HSE06-D3(BJ)": 3.93}, "band_edges_from_the_vacuum_eV": {"r²SCAN+rVV10": {"highest_filled": -7.41, "lowest_empty": -4.41}, "HSE06-D3(BJ)": {"highest_filled": -7.89, "lowest_empty": -3.96}}, "dipole_e_Å": -0.52}, {"state": "the path's start", "is": "a minimum", "energy_eV": 0.0, "lengths_Å": {"H97–Br103": 2.68, "O98–H97": 0.96, "Ti101–Br103": 2.38}}, {"state": "the saddle", "is": "a saddle", "energy_eV": 0.59, "lengths_Å": {"H97–Br103": 1.85, "O98–H97": 1.07, "Ti101–Br103": 3.19}, "angles_deg": {"O98–H97–Br103": 154, "Ti101–Br103–H97": 47}, "imaginary_wavenumber_per_cm": 60, "stiff_vibrations_per_cm": [1998], "bonded_neighbours_Å": {"H97": "O98 1.07, Br103 1.85", "O98": "H97 1.07, Si74 1.65, Ti101 1.98", "Ti101": "O96 1.74, O98 1.98, Br102 2.32, Br104 2.34", "Br103": "H97 1.85"}, "bader_charges_e": {"H97": 0.57, "O98": -1.45, "Ti101": 2.09, "Br103": -0.64}, "gap_eV": {"r²SCAN+rVV10": 2.5, "HSE06-D3(BJ)": 3.46}, "dipole_e_Å": -0.78}, {"state": "the path's end", "is": "a minimum", "energy_eV": 0.22, "lengths_Å": {"H97–Br103": 1.45, "O98–H97": 1.87, "Ti101–Br103": 4.2}, "stiff_vibrations_per_cm": [2293], "bonded_neighbours_Å": {"H97": "Br103 1.45", "O98": "Si74 1.63, Ti101 1.83", "Ti101": "O96 1.76, O98 1.83, Br104 2.33, Br102 2.34", "Br103": "H97 1.45"}, "bader_charges_e": {"H97": 0.23, "O98": -1.42, "Ti101": 2.12, "Br103": -0.22}, "gap_eV": {"r²SCAN+rVV10": 3.75, "HSE06-D3(BJ)": 4.72}, "dipole_e_Å": -0.51}, {"state": "the surface after the step", "is": "a minimum", "bonded_neighbours_Å": {"O98": "Si74 1.62, Ti101 1.80", "Ti101": "O96 1.77, O98 1.80, Br102 2.34, Br104 2.34"}, "bader_charges_e": {"O98": -1.4, "Ti101": 2.12}, "gap_eV": {"r²SCAN+rVV10": 3.83, "HSE06-D3(BJ)": 4.76}, "band_edges_from_the_vacuum_eV": {"r²SCAN+rVV10": {"highest_filled": -7.73, "lowest_empty": -3.9}, "HSE06-D3(BJ)": {"highest_filled": -8.24, "lowest_empty": -3.48}}, "dipole_e_Å": -0.55}, {"state": "the leaving gas", "is": "a molecule of HBr", "lengths_Å": {"H97–Br103": 1.42}, "stiff_vibrations_per_cm": [2636], "bonded_neighbours_Å": {"H97": "Br103 1.42", "Br103": "H97 1.42"}, "bader_charges_e": {"H97": 0.13, "Br103": -0.13}, "homo_lumo_gap_eV": {"r²SCAN+rVV10": 6.8, "HSE06-D3(BJ)": 7.32}}]}, "structures": {"about": "Positions in Å of the reacting groups and the atoms that hold them, with the vacuum along +z. The slab is periodic in its plane, so two bonded atoms may be printed a cell apart. The minima and saddles are r²SCAN+rVV10's.", "the path's start": "Si74 7.35 1.93 14.81; O96 7.33 5.61 15.58; H97 7.20 2.61 16.96; O98 7.16 2.97 16.06; Ti101 5.82 5.01 16.27; Br102 4.69 7.08 16.47; Br103 5.89 4.32 18.54; Br104 4.27 3.90 14.86", "the saddle": "Si74 7.36 1.85 14.75; O96 7.39 5.84 15.72; H97 8.32 2.84 16.62; O98 7.38 2.79 16.12; Ti101 6.71 4.56 16.70; Br102 6.39 5.20 18.91; Br103 9.63 3.69 17.62; Br104 4.56 4.28 15.82", "the path's end": "Si74 7.37 1.93 14.80; O96 7.31 5.83 15.67; H97 8.85 3.05 17.08; O98 7.29 2.97 16.06; Ti101 6.35 4.51 16.34; Br102 6.08 4.81 18.64; Br103 10.05 3.24 17.86; Br104 4.30 4.39 15.22"}, "run_times": ["search for the lowest product with the learned potential PET-MAD and D3(BJ), 2 runs (104 to 106 atoms): 569 to 715 s each on 16 vCPUs (AMD EPYC).", "first guesses at the step's saddles with the learned potential PET-MAD and D3(BJ), 2 runs (104 to 106 atoms): 546 to 732 s each on 16 vCPUs (AMD EPYC).", "relaxations with a learned potential, and not DFT, 2 runs (102 to 104 atoms): 16 to 69 s each on one shared H100.", "checks of the proposed structures with the learned potential PET-MAD and D3(BJ), 3 runs (104 to 106 atoms): 49 to 288 s each on 8 vCPUs (AMD EPYC).", "r²SCAN+rVV10 relaxation in our DFT code, with the learned potential PET-MAD choosing the steps, 9 runs (101 to 104 atoms): 51 to 148 s each on 16 vCPUs (AMD EPYC, Intel Xeon).", "r²SCAN+rVV10 single point in our DFT code, with a search for lower electronic states, 13 runs (101 to 104 atoms): 40 to 199 s each on 16 vCPUs (AMD EPYC, Intel Xeon, Intel Xeon 6975P-C, Intel Xeon Platinum 8375C).", "r²SCAN+rVV10 relaxation of a molecule in our DFT code, with the learned potential PET-MAD choosing the steps, 2 runs (2 to 5 atoms): 20 to 44 s each on 8 vCPUs (AMD EPYC, Intel Xeon).", "r²SCAN+rVV10 single point of a molecule in our DFT code, with a search for lower electronic states, 2 runs (2 to 5 atoms): 29 to 64 s each on 8 vCPUs (AMD EPYC, Intel Xeon).", "search for the step's paths with the learned potential PET-MAD and D3(BJ) (104 atoms): 3,118 s on 16 vCPUs (Intel Xeon).", "searches for saddles and their ends with a learned potential, and not DFT, 3 runs (104 atoms): 43 to 178 s each on one shared H100.", "turning groups about their bonds, with no energies: 2 s on 4 vCPUs (AMD EPYC).", "r²SCAN+rVV10 search for saddles and their ends in our DFT code, with the learned potential PET-MAD choosing the steps (104 atoms): 577 s on 16 vCPUs (AMD EPYC).", "rev-vdW-DF2 single point of a molecule in our DFT code, with a search for lower electronic states (2 atoms): 19 s on 8 vCPUs (Intel Xeon).", "RPBE single point of a molecule in our DFT code, with a search for lower electronic states (2 atoms): 10 s on 8 vCPUs (Intel Xeon).", "HSE06-D3(BJ) single point of a molecule in our DFT code, with a search for lower electronic states (2 atoms): 19 s on 8 vCPUs (Intel Xeon).", "ωB97M-V single point of a molecule in our DFT code, with a search for lower electronic states (2 atoms): 58 s on 8 vCPUs (Intel Xeon).", "rev-vdW-DF2 single point in our DFT code, with a search for lower electronic states (104 atoms): 39 s on 16 vCPUs (AMD EPYC).", "RPBE single point in our DFT code, with a search for lower electronic states (104 atoms): 23 s on 16 vCPUs (AMD EPYC).", "HSE06-D3(BJ) single point in our DFT code, with a search for lower electronic states (104 atoms): 19 s on one H100.", "ωB97M-V single point in our DFT code, with a search for lower electronic states (104 atoms): 26 s on one H100.", "rev-vdW-DF2 single points on 3 structures in our DFT code, with a search for lower electronic states (104 atoms): 84 s on 16 vCPUs (AMD EPYC).", "RPBE single points on 3 structures in our DFT code, with a search for lower electronic states (104 atoms): 140 s on 16 vCPUs (Intel Xeon).", "HSE06-D3(BJ) single points on 3 structures in our DFT code, with a search for lower electronic states (104 atoms): 40 s on one H100.", "ωB97M-V single points on 3 structures in our DFT code, with a search for lower electronic states (104 atoms): 74 s on one H100.", "r²SCAN+rVV10 force constants by finite differences in our DFT code, 4 runs (102 to 104 atoms): 392 to 795 s each on 16 vCPUs (Intel Xeon).", "r²SCAN+rVV10 force constants by finite differences in our DFT code (2 atoms): 47 s on 8 vCPUs (Intel Xeon).", "single points of a molecule or a capped cluster in HSE06-D3(BJ), ωB97M-V, r²SCAN+rVV10, in a triple-zeta basis, in our DFT code, 5 runs (2 to 12 atoms): 13 to 64 s each on 8 vCPUs (Intel Xeon).", "CCSD(T) of a molecule or a capped cluster in a triple-zeta basis, with MP2 in a quadruple-zeta one, in our DFT code, 3 runs (12 atoms): 50 to 65 s each on 32 vCPUs (AMD EPYC).", "CCSD(T) of a molecule or a capped cluster in a triple-zeta basis, with MP2 in a quadruple-zeta one, in our DFT code (10 atoms): 43 s on 16 vCPUs (AMD EPYC).", "CCSD(T) of a molecule or a capped cluster in a triple-zeta basis, with MP2 in a quadruple-zeta one, in our DFT code (2 atoms): 14 s on 8 vCPUs (Intel Xeon)."]}